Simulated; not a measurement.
{"conductor": "Rh (fcc)", "space_group": "Fm-3m (225)", "shape": "a free-standing (111) film", "atoms_in_the_bare_cut's_repeat": "Rh5", "cover_on_the_upper_face": "F", "nominal_thickness_nm_at_r²SCAN's_lattice": 1.1, "series": ["The (111) films of Rh (fcc), with F on the upper face", "Covers on the 1.10 nm (111) film of Rh (fcc)"], "about": "The ballistic conductance counts the channels that are open along the current, with the atoms at rest. It's the most that this perfect periodic structure could pass, with ideal contacts, and isn't a resistivity: a real line conducts far less once it's longer than a mean free path, and roughness can scatter its surface's states most.", "method": "Plane-wave PAW DFT in VASP, in r²SCAN, PBEsol and RPBE, at 450 eV, with the datasets F and Rh_pv, about 13 Å of vacuum and no dipole correction. The structure is r²SCAN's, and in PBEsol and RPBE it's scaled evenly to that method's own bulk volume, without being relaxed again. The self-consistent run, which gives the work function, has a Gaussian smearing of 0.06 eV, and k-points that span 60 Å or more. In its fixed potential we took the bands and their slopes at 340 k-points in r²SCAN. Our own script then continued each level linearly across its cell of that mesh, found the chemical potential at 300 K, and averaged the number of open channels over the electrons' energies. The bulk's values are calculated likewise, along the same direction. The nominal thickness is that of a layer that holds the conductor's atoms at the bulk's mean volume for an atom. The adsorption energy is over the bare film and half of a molecule of F2, at 0 K and with no zero-point energy, so a negative one binds. 1 fΩ m² is 10⁻¹⁵ Ω m², and one quantum is 77.5 µS.", "structure_found_by": "It's a flat cut through the crystal. It keeps r²SCAN's bulk lattice along its plane, in the shortest repeat. PBEsol relaxed all its atoms, both as cut and from a shaken start with no symmetry. The shaken one ended no lower, to within 4 meV, so r²SCAN then relaxed the other. Longer repeats and other packings weren't searched, so it needn't be the lowest form, and a real film might reconstruct or break up. One F atom in each 2 of those repeats was then set on the upper face at 6 places in turn, and the whole film was shaken and relaxed in PBEsol. Those ended up to 0.14 eV apart, and r²SCAN relaxed the lowest, in any symmetry that it nearly had and that cost it no energy. It did the same for the next that was over 0.02 eV higher, and this is the lower of the two. Other coverages, other orders and starts beneath the face weren't tried. The cover has one atom in every 2 repeats of the bare film, or 8.0 per nm². It's perfectly ordered, so it changes the bands but scatters nothing. Its atoms lie 2.7 Å apart, in rows that are 4.7 Å apart and run at 60° to [10-1] and 30° to [1-21]. r²SCAN's relaxation has 0.1 eV of smearing, and k-points that span 40 Å or more. With those it also tried a start with parallel moments and one with mixed signs. No moment of 0.1 μB stayed that lowers the cell by 3 meV, so the final runs start with no spin. r²SCAN was also searched again with its final run's settings, from parallel and mixed moments, and the lowest settled state is taken if it's over 3 meV lower, in that method alone and with no further relaxation. The bare film, with which it's compared, is magnetic.", "tests": "Our sums gave free electrons' exact conductance within 1% in one, two and three dimensions, but they can miscount at a node or a small gap, usually upwards, unless the mesh there is very fine. Several metals' bulk conductances are within about 1% of those that a second code, our DFT code, gave by another method, and CoSi's and CuAl2's within 3%. A finer mesh moved most tested bulks' by at most about 1%. In seven films, of Cu, Ru, Mo, NiAl, MoP, CoSi and NbAs, a cutoff of 600 eV, 5 Å more vacuum, denser k-points or a finer mesh for the bands moved r²SCAN's conductance by at most 1.1%, its excess energy by 0.4% and its work function by 0.03 eV (0.7%). ", "lab_check": "The conductance hasn't been checked against measurements. The work functions missed our check, on 24 clean faces of ten elements, in films of 1.5 nm or more, against Derry, Kern and Worth's recommended values (as arXiv:1902.07811 quotes them). On average r²SCAN's were 0.28 eV (5.9%) off, PBEsol's 0.20 eV (4.2%) and RPBE's 0.41 eV (8.7%), mostly too low, where our mark was 5%. Their changes between faces were 38 to 43% off, against a mark of 35%, though about 89% had the right sign.", "doubts": ["Some of these results are doubtful; see the notes after them."], "results": {"r²SCAN": {"ballistic_conductance_along": {"[10-1]": {"in_quanta_of_2e2_over_h_per_nm_of_width": 21.2, "per_area_of_the_cross_section_per_fOhm_m2": 1.49, "the_bulk's_per_fOhm_m2": 2.31, "over_the_bulk's": 0.646, "over_the_bare_film's": 0.844, "quanta_with_the_chemical_potential_shifted_by_eV": {"-0.2": 23.0, "-0.1": 22.9, "+0.1": 20.8, "+0.2": 20.7}, "conductivity_over_the_bulk's_if_all_states_had_one_lifetime": 0.461}, "[1-21]": {"in_quanta_of_2e2_over_h_per_nm_of_width": 21.1, "per_area_of_the_cross_section_per_fOhm_m2": 1.49, "the_bulk's_per_fOhm_m2": 2.31, "over_the_bulk's": 0.644, "over_the_bare_film's": 0.856, "quanta_with_the_chemical_potential_shifted_by_eV": {"-0.2": 23.6, "-0.1": 22.7, "+0.1": 21.7, "+0.2": 21.6}, "conductivity_over_the_bulk's_if_all_states_had_one_lifetime": 0.489}}, "density_of_states_at_the_chemical_potential_per_eV_and_atom_of_the_conductor": 1.36, "the_bulk's_density_of_states": 1.23, "mean_of_the_two_faces'_work_functions_eV": 5.96, "adsorption_energy_eV_per_atom": -2.63, "another_state_of_the_spins": {"from": "larger starting moments", "the_cell's_energy_over_the_state_above_eV": -0.002, "moments_muB": {"least": -0.04, "most": 0.25, "sum": 0.5}}}, "PBEsol": {"lengths_scaled_by": 0.9935, "ballistic_conductance_along": {"[10-1]": {"in_quanta_of_2e2_over_h_per_nm_of_width": 21.4, "per_area_of_the_cross_section_per_fOhm_m2": 1.52, "the_bulk's_per_fOhm_m2": 2.33, "over_the_bulk's": 0.652, "over_the_bare_film's": 0.795, "quanta_with_the_chemical_potential_shifted_by_eV": {"-0.2": 23.4, "-0.1": 23.3, "+0.1": 20.9, "+0.2": 21.3}, "conductivity_over_the_bulk's_if_all_states_had_one_lifetime": 0.465}, "[1-21]": {"in_quanta_of_2e2_over_h_per_nm_of_width": 21.1, "per_area_of_the_cross_section_per_fOhm_m2": 1.5, "the_bulk's_per_fOhm_m2": 2.32, "over_the_bulk's": 0.647, "over_the_bare_film's": 0.807, "quanta_with_the_chemical_potential_shifted_by_eV": {"-0.2": 23.9, "-0.1": 23.1, "+0.1": 21.8, "+0.2": 21.9}, "conductivity_over_the_bulk's_if_all_states_had_one_lifetime": 0.49}}, "density_of_states_at_the_chemical_potential_per_eV_and_atom_of_the_conductor": 1.36, "the_bulk's_density_of_states": 1.24, "mean_of_the_two_faces'_work_functions_eV": 5.95, "adsorption_energy_eV_per_atom": -2.46}, "RPBE": {"lengths_scaled_by": 1.0128, "ballistic_conductance_along": {"[10-1]": {"in_quanta_of_2e2_over_h_per_nm_of_width": 21.0, "per_area_of_the_cross_section_per_fOhm_m2": 1.46, "the_bulk's_per_fOhm_m2": 2.26, "over_the_bulk's": 0.647, "over_the_bare_film's": 0.803, "quanta_with_the_chemical_potential_shifted_by_eV": {"-0.2": 23.3, "-0.1": 22.8, "+0.1": 20.6, "+0.2": 20.7}, "conductivity_over_the_bulk's_if_all_states_had_one_lifetime": 0.457}, "[1-21]": {"in_quanta_of_2e2_over_h_per_nm_of_width": 20.9, "per_area_of_the_cross_section_per_fOhm_m2": 1.45, "the_bulk's_per_fOhm_m2": 2.26, "over_the_bulk's": 0.644, "over_the_bare_film's": 0.819, "quanta_with_the_chemical_potential_shifted_by_eV": {"-0.2": 23.9, "-0.1": 22.6, "+0.1": 21.4, "+0.2": 21.6}, "conductivity_over_the_bulk's_if_all_states_had_one_lifetime": 0.484}}, "density_of_states_at_the_chemical_potential_per_eV_and_atom_of_the_conductor": 1.54, "the_bulk's_density_of_states": 1.38, "mean_of_the_two_faces'_work_functions_eV": 5.76, "adsorption_energy_eV_per_atom": -2.16}}, "agreement_on_the_conductance_per_area": {"[10-1]": {"range_across_methods_as_percent_of_their_mean": 4, "it_is": "below the bulk's in every method"}, "[1-21]": {"range_across_methods_as_percent_of_their_mean": 3, "it_is": "below the bulk's in every method"}}, "inside_the_film": {"about": "In r²SCAN. The shares of the conductance along [10-1] weigh each state by its projections on the atoms' spheres, which favour d orbitals.", "layers": 5, "spacings_of_the_top_layers_in_the_bulk_and_here_A": [[2.197, 2.145], [2.197, 2.211], [2.197, 2.184]], "the_cover": {"atoms_per_nm2": 8.0, "height_over_the_conductor's_highest_atom_A": 1.6, "bonds_within_1.25_times_its_shortest_A": {"Rh": [2.09, 2.16, 2.59]}, "percent_of_the_conductance": 0.9}, "percent_of_the_conductance_by_layer_from_the_top": [["Rh2", 20.6], ["Rh2", 19.2], ["Rh2", 16.7], ["Rh2", 20.4], ["Rh2", 22.3]]}, "structure_in_r²SCAN": {"repeat_A": [[4.0353, 2.3298, 0.0], [-1.3451, 2.3298, 0.0]], "currents'_directions": {"[10-1]": [1.0, 0.0, 0.0], "[1-21]": [0.0, -1.0, 0.0]}, "atoms_A": [["Rh", 1.409, 0.755, 7.507], ["Rh", 0.068, -0.031, 9.67], ["Rh", 2.772, 1.516, 11.859], ["Rh", 1.392, 0.744, 14.008], ["Rh", 0.026, -0.04, 16.2], ["Rh", 2.743, 3.073, 7.513], ["Rh", 1.422, 2.299, 9.658], ["Rh", 4.119, 3.861, 11.837], ["Rh", 2.718, 3.082, 14.11], ["Rh", 1.415, 2.27, 16.209], ["F", 0.466, 1.328, 17.811]]}, "notes_on_the_results": {"doubts": ["In r²SCAN two starts ended in different states of the spins. ", "Of the bare film. It has moments in r²SCAN, unlike the bulk in these runs. r²SCAN tends to overestimate a metal's moments, so they may be too large or spurious.", "Of the bare film. The methods differ by over half on the largest moment, which is part of their spread."]}, "run_times": ["r²SCAN relaxation of a bulk crystal, in VASP, 2 runs (1 atoms): 15 to 30 s each on 16 vCPUs (AMD EPYC).", "r²SCAN bands of a bulk crystal, in VASP (1 atoms): 231 s on 16 vCPUs (Intel Xeon).", "PBEsol relaxation of a bulk crystal, in VASP, 2 runs (1 atoms): 5 to 12 s each on 16 vCPUs (AMD EPYC).", "PBEsol bands of a bulk crystal, in VASP (1 atoms): 99 s on 16 vCPUs (AMD EPYC).", "RPBE relaxation of a bulk crystal, in VASP, 2 runs (1 atoms): 14 to 16 s each on 16 vCPUs (AMD EPYC).", "RPBE bands of a bulk crystal, in VASP (1 atoms): 103 s on 16 vCPUs (AMD EPYC).", "PBEsol relaxation of a film, in VASP, 10 runs (5 to 11 atoms): 64 to 3,098 s each on 16 vCPUs (AMD EPYC, Intel Xeon).", "r²SCAN relaxation of a film, in VASP, 4 runs (5 to 11 atoms): 184 to 2,280 s each on 16 vCPUs (AMD EPYC, Intel Xeon).", "r²SCAN single point of a film, in VASP, 15 runs (5 to 11 atoms): 216 to 7,325 s each on 16 vCPUs (AMD EPYC, Intel Xeon).", "r²SCAN bands of a film, in VASP, 2 runs (5 to 11 atoms): 514 to 4,224 s each on 16 vCPUs (AMD EPYC).", "r²SCAN single point of a bulk crystal, in VASP (1 atoms): 71 s on 16 vCPUs (Intel Xeon).", "PBEsol bands of a film, in VASP, 2 runs (5 to 11 atoms): 254 to 1,719 s each on 16 vCPUs (AMD EPYC, Intel Xeon).", "PBEsol single point of a film, in VASP, 3 runs (5 atoms): 73 to 418 s each on 16 vCPUs (AMD EPYC, Intel Xeon).", "PBEsol single point of a bulk crystal, in VASP (1 atoms): 22 s on 16 vCPUs (AMD EPYC).", "RPBE bands of a film, in VASP, 2 runs (5 to 11 atoms): 228 to 1,222 s each on 16 vCPUs (Intel Xeon).", "RPBE single point of a film, in VASP, 3 runs (5 atoms): 94 to 397 s each on 16 vCPUs (AMD EPYC).", "RPBE single point of a bulk crystal, in VASP (1 atoms): 17 s on 16 vCPUs (AMD EPYC).", "PBEsol relaxation of a film, in VASP, which ended unfinished (11 atoms): 1,875 s on 16 vCPUs (AMD EPYC).", "r²SCAN relaxation of a molecule, in VASP, 2 runs (2 atoms): 22 to 31 s each on 16 vCPUs (AMD EPYC).", "r²SCAN single point of a molecule, in VASP (2 atoms): 42 s on 16 vCPUs (AMD EPYC).", "PBEsol relaxation of a molecule, in VASP, 2 runs (2 atoms): 6 to 47 s each on 16 vCPUs (AMD EPYC).", "PBEsol single point of a molecule, in VASP (2 atoms): 12 s on 16 vCPUs (AMD EPYC).", "RPBE relaxation of a molecule, in VASP, 2 runs (2 atoms): 8 to 17 s each on 16 vCPUs (AMD EPYC).", "RPBE single point of a molecule, in VASP (2 atoms): 12 s on 16 vCPUs (AMD EPYC)."]}